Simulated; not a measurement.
{"formula": "NaPbF5", "space_group": "C2/c", "property": "spin–orbit splittings at the band edges", "method": {"name": "r²SCAN with spin–orbit coupling", "program": "dft", "known_error": "In our tests on 11 semiconductors with no atom heavier than tellurium, r²SCAN's split-off energies were typically 5% under the measured ones (in Carrier and Wei, arXiv:cond-mat/0403409), while its gaps are usually too narrow, and its spin splittings have had only one test against measurement (Sakano et al., arXiv:1205.3005)."}, "notes": ["The bands, and so the gap, were made self-consistent with spin–orbit coupling, with no atom moved.", "The crystal has an inversion, which with time reversal keeps every level twofold, so no band's spins are split.", "The remaining notes are on the crystal's structure and ground state.", "The gap of a halide in r²SCAN is typically 25 to 35% too narrow, by our tests."], "structure": {"cell": {"a": 9.392, "b": 6.693, "c": 8.294, "beta": 116.49}, "sites": [["Na", "4e", 0, 0.4736, 0.25], ["Pb", "4a", 0, 0, 0], ["F", "4e", 0, 0.1001, 0.25], ["F", "8f", 0.0336, 0.2952, 0.9663], ["F", "8f", 0.2374, 0.0485, 0.6326]], "relaxed_in": "r²SCAN", "starting_structure": "a calculated one from the Alexandria database"}, "values": {"r²SCAN_gap_without_the_coupling_eV": 3.61, "r²SCAN_gap_with_the_coupling_eV": 3.64, "valence_top_at": "Γ", "conduction_bottom_at": "Γ", "valence_spin_splitting_meV": 0, "valence_spin_splitting_coefficient_α_eV_Å": 0, "conduction_spin_splitting_meV": 0, "conduction_spin_splitting_coefficient_α_eV_Å": 0}, "ground_state": {"method": "r²SCAN", "program": "dft", "energy_above_hull_meV_per_atom": 21, "magnetic_order": "none"}, "notes_on_the_results": {"notes": ["Without the coupling, neither edge is a threefold level that lies clear of the other bands, so no split-off energy is given."]}, "run_times": {"this_property": ["r²SCAN+SOC single point with band energies (14 atoms, 48 k-points, with a search for the band edges over many further k-points): 9 s on 16 vCPUs (AMD EPYC)."]}}